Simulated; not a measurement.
{"formula": "K5HF4", "space_group": "R-3m", "property": "electric field gradients and quadrupole couplings", "method": {"name": "r²SCAN", "program": "dft", "known_error": "In our tests on 74 crystals, 83 quadrupole couplings of various elements lay typically 10% from the measured ones, and within 25% four times in five, though small ones can be far off."}, "notes": ["The gradients are for atoms at rest. Vzz is the tensor's principal value of largest size. A coupling is the size of eQVzz/h, for the isotope's tabulated quadrupole moment Q (Stone, IAEA, INDC(NDS)-0833, 2021). A site's number counts its element's sites in the structure's order.", "Our tests had no ²H.", "The remaining notes are on the crystal's structure and ground state.", "The gap in r²SCAN is typically 20 to 30% too narrow, by our tests."], "values": {"sites": {"K1": {"Vzz_1e21_V_per_m2": 0.3, "asymmetry": 0.0, "Vzz_axis": "along c", "isotope": "39K", "quadrupole_coupling_size_MHz": 0.438, "highest_NQR_line_MHz": 0.219}, "K2": {"Vzz_1e21_V_per_m2": -0.3, "asymmetry": 0.0, "Vzz_axis": "along c", "isotope": "39K", "quadrupole_coupling_size_MHz": 0.433, "highest_NQR_line_MHz": 0.216}, "K3": {"Vzz_1e21_V_per_m2": 0.29, "asymmetry": 0.0, "Vzz_axis": "along c", "isotope": "39K", "quadrupole_coupling_size_MHz": 0.427, "highest_NQR_line_MHz": 0.214}, "H": {"Vzz_1e21_V_per_m2": 0.021, "asymmetry": 0.0, "isotope": "2H", "quadrupole_coupling_size_MHz": 0.0015, "highest_NQR_line_MHz": 0.0011}, "F1": {"Vzz_1e21_V_per_m2": -0.092, "asymmetry": 0.0}, "F2": {"Vzz_1e21_V_per_m2": -0.064, "asymmetry": 0.0}}}, "structure": {"cell": {"a": 3.799, "c": 46.507}, "sites": [["K", "3a", 0, 0, 0], ["K", "6c", 0, 0, 0.2026], ["K", "6c", 0, 0, 0.3986], ["H", "3b", 0, 0, 0.5], ["F", "6c", 0, 0, 0.098], ["F", "6c", 0, 0, 0.3007]], "relaxed_in": "r²SCAN", "starting_structure": "a calculated one from the Open Quantum Materials Database"}, "ground_state": {"method": "r²SCAN", "program": "dft", "energy_above_hull_meV_per_atom": 3, "magnetic_order": "none"}, "run_times": {"this_property": ["r²SCAN single point with electric field gradients (10 atoms, 200 k-points): 10 s on 4 vCPUs (Intel Xeon)."]}}